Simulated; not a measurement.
{"material": "amorphous As₁₀Te₉₀", "family": "selector and phase-change alloys", "design": {"base": "Te", "second": "As", "second_percent": 10, "third": null, "third_percent": 0, "fourth": null, "fourth_percent": 0}, "nominal_atomic_percent": {"As": 10.0, "Te": 90.0}, "method": "A learned potential (a NEP) made 4 melts of about 100 atoms at 1400 K. The DFT code then cooled them on r²SCAN+rVV10's own forces, from 1200 to 300 K at 14 K/ps under 0.3 GPa, at Γ, with large-core PAW datasets, a cutoff of 300 eV, a smearing of 0.15 eV, steps of 12 fs and a loose convergence of the electrons. It then relaxed the atoms and the volume at 0 K, with its usual datasets. The load was chosen to bring six trial glasses near their measured densities when a learned potential cooled them. So fast a quench leaves more disorder than a real glass has, and the composition may really crystallise or unmix. The DFT code calculated the cells in r²SCAN+rVV10 at Γ, without spin. A cell counts as relaxed if no force is over 0.15 eV/Å. A learned potential proposes how the ions follow a strain or a field, and directions in which it slides are pinned. That can leave one cell's modulus a fifth too high. The moduli are Voigt's averages, an upper bound. Neighbours are counted within 0.4 Å of the sum of their covalent radii but not across four-membered rings, and their means are over the atoms. The mean bond length averages each kind of bond's median. The formation energy is from the elements' crystals, in the same build and at the same cutoff but on their own k-meshes, with no correction. The electrons' responses are plain r²SCAN's. ε∞ and the Born charges are by perturbation theory, on a shifted 2×2×2 mesh. The spectrum is the DFT code's, of independent electrons on a 2×2×2 mesh, with the empty bands raised by HSE06's shift. Tauc's line is fitted where α is 100,000 to 400,000 per cm. The index is at 1550 nm, from that spectrum alone. The index leaves out the defects' absorption, below the Tauc gap or under 0.25 eV in r²SCAN. A nearly gapless cell's index can be a fifth from the others'. The gap between a cell's HSE06 levels is left out where its gap at Γ in r²SCAN+rVV10 is under 0.25 eV, as such a cell may have a lower state with spin. In plain r²SCAN the mean gap of the cells whose HSE06 gaps are given is 0.52 eV at Γ, but 0.32 eV on the spectrum's mesh, so a gap at Γ can overstate a cell's band gap.", "check_against_measurements": "None of these values has been checked against measurements.", "density_g_per_cm3": {"mean": 5.542, "standard_error": 0.034, "cells": 4}, "youngs_modulus_gpa": null, "refractive_index": {"mean": 4.775, "standard_error": 0.269, "cells": 4}, "static_dielectric_constant": {"mean": 32.14, "standard_error": 7.496, "cells": 2}, "tauc_gap_ev": {"mean": 0.535, "standard_error": 0.133, "cells": 4}, "mean_coordination": {"mean": 2.26, "standard_error": 0.023, "cells": 4}, "mean_bond_length_angstrom": {"mean": 2.772, "standard_error": 0.008, "cells": 4}, "formation_energy_ev_per_atom": {"mean": 0.118, "standard_error": 0.001, "cells": 4}, "reuss_lower_bound_on_youngs_modulus_gpa": null, "neighbours": {"As": {"As": {"number": 0.25, "median_distance_angstrom": 2.488}, "Te": {"number": 2.75, "median_distance_angstrom": 2.649}}, "Te": {"As": {"number": 0.306, "median_distance_angstrom": 2.649}, "Te": {"number": 1.872, "median_distance_angstrom": 2.817}}}, "spectrum": {"note": "Near and below the gap it includes the defect states that so fast a quench leaves. There one cell's transition can dominate, and so coarse a mesh can exaggerate it. Points that those lowest transitions dominate are left out.", "photon_energy_ev": [1.0, 1.5, 2.0, 2.5, 3.0, 3.5], "epsilon_2": [8.983, 15.501, 19.364, 19.529, 16.965, 13.019]}, "each_cells_hse06_gap_between_levels_at_gamma_ev": [0.811, 1.069, 0.368, null], "hse06_shift_of_the_spectrum_ev": 0.294, "each_cells_refractive_index": [5.078, 4.141, 5.439, 4.508], "notes_on_the_results": {"why_null": "Values of youngs_modulus_gpa and reuss_lower_bound_on_youngs_modulus_gpa that aren't known to be sound are left out.", "remarks": ["Cell 3 gave no response to a field. Its gap in r²SCAN is under 0.25 eV, at Γ or on a 2×2×2 mesh, which is too narrow for a response to a field.", "Cell 4 gave no response to a field. Its gap in r²SCAN is under 0.25 eV, at Γ or on a 2×2×2 mesh, which is too narrow for a response to a field.", "HSE06's highest filled and lowest empty levels at Γ may be a defect's.", "HSE06's shift is how much further apart it puts the six levels on each side of the gap, on average, than r²SCAN does.", "Tauc's line is fitted to the cells' mean r²SCAN spectrum of independent electrons, raised by HSE06's shift, where α is 100,000 to 400,000 cm⁻¹.", "The cells that have a spectrum have a mean density of 5.542 g/cm³.", "These cells' mean spectrum absorbs at the index's wavelength (α is about 60,000 cm⁻¹), so that figure is the real part."]}, "run_times": ["melt and quench on a learned NEP in LAMMPS, and an anneal on PET-MAD-S 1.6, of which only 4 hot melts are used here, 6 runs (100 atoms): 594 to 821 s each on 4 vCPUs (Intel Xeon).", "r²SCAN+rVV10 dynamics in the DFT code, for one of a quench's four stages, 16 runs (100 atoms): 2,548 to 7,715 s each on 16 vCPUs (AMD EPYC, Intel Xeon).", "r²SCAN+rVV10 relaxation, 4 runs (100 atoms): 181 to 503 s each on 8 vCPUs (Intel Xeon).", "r²SCAN+rVV10 elastic constants in the DFT code, with the ions' moves proposed by the learned potential PET-MAD-S 1.6, 4 runs (100 atoms): 343 to 697 s each on 16 vCPUs (Intel Xeon).", "r²SCAN optical spectrum and HSE06 levels in the DFT code, 4 runs (100 atoms): 229 to 512 s each on 16 vCPUs (Intel Xeon).", "r²SCAN response to a field in the DFT code, 2 runs (100 atoms): 1,510 to 2,255 s each on 16 vCPUs (Intel Xeon).", "r²SCAN+rVV10 force constants in the DFT code, along moves proposed by the learned potential PET-MAD-S 1.6, 2 runs (100 atoms): 185 to 427 s each on 16 vCPUs (AMD EPYC, Intel Xeon)."]}